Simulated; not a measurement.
{"formula": "Ta3Pd2Pt2", "space_group": "Cmmm", "property": "plasma frequency and Fermi velocity", "method": {"name": "r²SCAN", "program": "The DFT code and BoltzTraP2 26.3.1", "known_error": "In our tests on 28 metals, its plasma frequencies missed the measured ones by 13% in the median and were mostly too high, most of all in the magnets Fe and FeSn, at 1.7 and 2.6 times the measured."}, "notes": ["BoltzTraP2 interpolated the bands from 792 irreducible k-points. The sums over the Fermi surface are at 300 K, without spin–orbit coupling. The plasma frequency is Drude's, unscreened. All electrons are taken to have one mean free path λ, which isn't calculated. Correlations that make electrons heavier are left out."], "structure": {"cell": {"a": 4.127, "b": 19.531, "c": 2.777}, "sites": [["Ta", "2a", 0, 0, 0], ["Ta", "4i", 0, 0.1482, 0], ["Pd", "4j", 0, 0.2903, 0.5], ["Pt", "4j", 0, 0.4287, 0.5]], "relaxed_in": "r²SCAN", "starting_structure": "a calculated one from the Alexandria database"}, "values": {"plasma_frequency_eV": 4.96, "rms_fermi_velocity_1e5_m_per_s": 5.27, "resistivity_times_mean_free_path_1e-16_ohm_m2": 11.2, "lowest_plasma_frequency_eV": 2.56, "highest_plasma_frequency_eV": 6.55, "resistivity_times_mean_free_path_along_best_axis_1e-16_ohm_m2": 6.65, "resistivity_times_mean_free_path_along_worst_axis_1e-16_ohm_m2": 34.9}, "ground_state": {"method": "r²SCAN", "program": "dft", "energy_above_hull_meV_per_atom": 99, "magnetic_order": "none"}, "notes_on_the_results": {"notes": ["The plasma frequency is 6.55 eV along c, 4.93 along a and 2.56 along b, with a root mean square of 4.96. On their own k-mesh, these sums have 0.54 states per eV and atom at the Fermi level.", "The resistivity times λ is 6.65 × 10⁻¹⁶ Ω m² along c, 11.3 along a and 34.9 along b, with a harmonic mean of 11.2."]}, "run_times": {"this_property": ["r²SCAN single point with band energies (7 atoms, 384 k-points, bands at 130 k-points): 24 s on 4 vCPUs (Intel Xeon).", "r²SCAN single point with band energies, 4 runs (7 atoms, 384 k-points): from 16 s (bands at 323 k-points) to 27 s (bands at 792 k-points) on 16 vCPUs (Intel Xeon), summing to 88 s.", "BoltzTraP2, band interpolation and Boltzmann transport, 3 runs (7 atoms, 10 bands): from 7 s (130 irreducible k-points) to 12 s (792 irreducible k-points) on 4 vCPUs (AMD EPYC), summing to 28 s.", "Together these used 27 vCPU-minutes."]}}